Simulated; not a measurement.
{"material": "amorphous SiO₂/largely crystalline HfO₂ with an oxide layer of 50% Nb and 50% Sc", "family": "dipole layers between amorphous silica and largely crystalline hafnia", "design": {"dopant": "Sc", "codopant": "Nb", "share": 50}, "added_cations_1e14_per_cm2": {"Nb": 3.63, "Sc": 3.63}, "method": "Learned potentials made this structure. NEP89 quenched the two films, and PET-MAD relaxed them, and then, with every mass set to 25 u, melted the middle of the stack at 5000 K, held it at 3200 K for 4.5 ps, cooled it to 1400 K in 9 ps and then to 100 K, and relaxed it. r²SCAN at 500 eV (PAW, Γ point, dipole correction) then relaxed it for up to 12 steps, towards 0.12 eV/Å. Atoms tagged 0 stayed where the potentials put them, and those tagged 2 moved as one body. The undoped stacks' and crystalline oxides' values were calculated beforehand in the DFT code, with the same PAW files. A threshold shift is the vacuum step of a blank, which is the same stack with a layer of HfO₂, less this stack's.", "check_against_measurements": "This method missed its check: for six elements, differences between mean shifts were 0.32 V off, where 0.25 was allowed and predicting no change gives 0.44. That supports a large change's direction, and not its size. The other quantities are unchecked. No measured shift was compared for Nb. Measured with Sc alone, in other stacks: −0.05 V for a whole film of its oxide, with fixed charge taken out (Adachi et al., ECS Transactions 11(4), 157, 2007).", "limits": "There is no silicon channel, gate metal or fixed charge, and the layer was put at the interface by hand. The potentials have no explicit long-range electrostatics. PET-MAD's energies favour large dipoles more than r²SCAN's do, so it probably exaggerates differences between layers. The slab's free faces can set its gap. The melt's height is fixed by an assumed volume for each oxide, which the added thickness mostly repeats.", "note": "This is one small glass. Its step scatters from glass to glass by 0.6 to 1.2 V, depending on the layer, so only the mean of many is a prediction. A state's shares are as the DFT code divides it among the atoms, and another division would give other shares.", "zero_of_the_shifts": "The blank only adds HfO₂ to HfO₂, which should shift nothing, yet its vacuum step lies 0.26 ± 0.05 V from that of the stack with no layer, for an unknown cause. So the zero of these shifts is unsure by about that much, and those from the blank were mostly more negative than the measured ones. This layer's mean shift is negative from the blank and positive from the stack with no layer, so the calculation doesn't show which way it moves a threshold.", "threshold_shift_of_all_cells_V": {"mean": -0.1, "standard_error": 0.065, "cells": 128, "mean_from_the_stack_with_no_layer": 0.164}, "r2SCAN": {"vacuum_step_hafnia_less_silica_eV": -1.57, "slab_gap_eV": 3.575, "highest_filled_state_shares": {"O": 0.95, "Si": 0.0, "Hf": 0.04, "Nb": 0.0, "Sc": 0.0}, "lowest_empty_state_shares": {"O": 0.31, "Si": 0.0, "Hf": 0.08, "Nb": 0.59, "Sc": 0.02}, "threshold_shift_V": -0.09, "largest_force_left_eV_per_angstrom": 0.069, "dopants": {"Nb": {"effective_coordination_number": 4.5, "oxygen_bond_angstrom": 1.903, "share_of_its_oxygens_on_Si": 0.16, "share_of_its_oxygens_on_Hf": 0.63}, "Sc": {"effective_coordination_number": 4.78, "oxygen_bond_angstrom": 2.048, "share_of_its_oxygens_on_Si": 0.33, "share_of_its_oxygens_on_Hf": 0.5}}, "Si_O_Si_bridges": 43, "oxygens_on_one_Si": 10, "O_O_bonds": 0}, "structure_from_the_learned_potentials": {"cell_angstrom": [10.5, 10.5, 29.0], "elements": "O O O O O O Si O O O O Si O Si O O O O O O Si Si O O O Si O O Si Si O O Si O O O Si Si O O O Si O Si O Si O O O O O Si Si Si O O Si Si O Si O Si O Si O O O Si O O O Si O Hf Hf O O Hf O Hf Hf O O Hf O O Hf O O O O O Hf Hf Hf O O O O O O Hf O Hf O O O Hf O Hf O Hf Hf Hf O O Hf O O O O O O Hf O O O O O O O O Hf O O O Hf Hf O O Hf Hf O O Nb O O O O O O Sc O Sc Nb Sc O O O O O Nb Nb O O O Sc O", "tags": "011100101001001010101011100101000010110010110100011001110010010011011101122211221122222221111111222122221222111221111121211112221121122121222111111111111111111111111111", "positions_angstrom": [[5.513, 0.102, 5.385], [9.596, 0.658, 9.679], [1.864, 6.839, 10.256], [6.282, 7.104, 10.164], [1.048, 9.253, 6.148], [4.401, 6.578, 8.273], [4.345, 3.655, 9.528], [0.268, 1.223, 5.344], [5.573, 0.847, 12.369], [9.171, 1.807, 7.33], [7.974, 6.078, 5.215], [4.965, 2.3, 12.014], [6.774, 4.021, 6.194], [9.333, 6.546, 7.957], [8.062, 10.453, 11.82], [2.059, 8.61, 8.462], [8.188, 7.484, 11.837], [5.366, 3.629, 8.275], [9.476, 6.807, 9.527], [2.837, 3.448, 8.835], [5.13, 7.67, 9.2], [8.251, 4.642, 5.994], [4.343, 4.854, 10.598], [8.286, 5.05, 10.919], [3.862, 3.059, 12.858], [6.03, 10.327, 8.399], [4.247, 4.987, 6.231], [6.339, 0.05, 9.952], [10.263, 1.562, 8.482], [2.419, 8.334, 9.978], [8.074, 7.434, 7.402], [4.642, 2.486, 5.976], [9.298, 1.867, 5.71], [9.106, 3.44, 5.272], [0.098, 0.436, 12.166], [2.879, 0.58, 5.884], [6.476, 10.293, 11.547], [1.424, 5.798, 11.374], [4.71, 0.629, 7.858], [7.489, 8.835, 5.289], [2.547, 0.001, 13.052], [4.408, 0.924, 6.268], [2.492, 7.846, 14.482], [1.672, 0.317, 11.755], [7.22, 0.104, 7.345], [2.271, 6.278, 14.271], [5.75, 8.758, 8.162], [9.016, 5.047, 7.383], [2.831, 7.26, 6.328], [1.974, 1.655, 10.819], [1.739, 9.484, 10.835], [1.318, 0.357, 6.264], [1.547, 7.996, 7.054], [1.694, 3.023, 9.95], [2.438, 5.973, 12.629], [1.433, 4.255, 10.969], [7.268, 7.373, 5.969], [4.265, 6.544, 6.651], [6.009, 8.86, 12.114], [5.257, 3.793, 6.663], [1.049, 0.831, 7.801], [6.552, 7.366, 11.759], [5.643, 7.14, 6.009], [7.098, 10.354, 5.733], [4.745, 2.322, 10.41], [4.022, 8.36, 10.173], [0.276, 7.023, 7.337], [9.322, 0.779, 11.272], [5.965, 6.223, 12.687], [0.29, 2.918, 9.155], [8.124, 0.929, 5.072], [9.113, 6.458, 11.039], [8.966, 3.207, 16.526], [0.434, 1.95, 23.498], [0.435, 7.205, 23.496], [5.687, 3.103, 23.919], [0.304, 7.653, 18.193], [3.292, 9.666, 14.742], [9.188, 8.354, 23.921], [9.185, 9.79, 22.392], [0.458, 0.947, 19.819], [9.196, 10.042, 20.256], [2.179, 8.352, 23.922], [7.434, 7.206, 23.501], [7.434, 0.701, 21.911], [3.934, 0.7, 21.909], [2.185, 4.539, 22.399], [5.685, 8.354, 23.928], [9.185, 5.912, 23.87], [5.623, 4.924, 20.284], [7.41, 2.418, 18.304], [3.5, 7.18, 17.734], [3.808, 6.132, 19.79], [2.092, 8.78, 18.465], [7.369, 0.983, 19.86], [5.402, 7.337, 19.557], [7.438, 3.427, 22.105], [3.934, 5.952, 21.914], [0.438, 5.943, 21.916], [7.914, 0.04, 18.026], [0.436, 3.418, 22.107], [3.934, 7.203, 23.5], [5.682, 0.663, 23.866], [2.183, 9.788, 22.391], [6.233, 3.366, 12.368], [0.434, 8.667, 22.098], [2.187, 5.91, 23.871], [5.686, 4.543, 22.395], [9.216, 2.1, 20.013], [4.136, 0.655, 19.774], [0.387, 4.803, 18.233], [5.684, 9.791, 22.397], [9.188, 4.541, 22.398], [7.228, 6.4, 19.774], [9.07, 7.346, 19.994], [5.804, 6.661, 16.691], [0.856, 1.17, 16.356], [5.831, 10.097, 20.271], [2.182, 3.1, 23.927], [3.65, 5.484, 14.657], [3.935, 3.426, 22.11], [0.371, 2.245, 18.099], [3.824, 4.597, 18.365], [2.025, 3.547, 18.549], [9.49, 0.511, 15.892], [9.183, 0.66, 23.865], [3.935, 8.674, 22.112], [0.434, 0.694, 21.913], [2.082, 4.794, 20.244], [9.311, 4.824, 20.296], [7.433, 5.953, 21.917], [2.343, 1.99, 19.738], [9.163, 8.855, 18.61], [9.185, 3.102, 23.924], [5.683, 5.912, 23.869], [2.145, 7.347, 19.949], [7.435, 1.957, 23.494], [0.347, 6.23, 19.774], [7.434, 8.674, 22.11], [2.183, 0.658, 23.863], [3.934, 1.953, 23.495], [9.118, 3.658, 18.642], [2.138, 10.019, 20.194], [2.09, 10.063, 16.262], [4.489, 2.127, 16.238], [5.324, 3.803, 16.406], [0.985, 5.603, 14.922], [7.475, 4.941, 18.46], [5.671, 2.133, 20.153], [10.45, 6.205, 11.9], [3.99, 9.565, 18.458], [10.257, 4.068, 15.139], [4.062, 1.046, 14.857], [5.772, 3.592, 18.725], [5.387, 8.226, 17.566], [4.277, 5.544, 16.51], [2.644, 2.625, 16.774], [6.522, 1.443, 15.683], [4.925, 9.098, 15.981], [0.692, 2.436, 14.911], [0.414, 10.172, 18.242], [8.031, 3.793, 12.247], [8.041, 1.446, 16.62], [4.749, 1.565, 17.98], [8.776, 4.281, 13.796], [7.336, 8.031, 18.217], [4.396, 4.987, 12.594], [8.939, 2.346, 11.575]]}, "structure_after_r2SCAN": {"cell_angstrom": [10.5, 10.5, 29.0], "elements": "O O O O O O Si O O O O Si O Si O O O O O O Si Si O O O Si O O Si Si O O Si O O O Si Si O O O Si O Si O Si O O O O O Si Si Si O O Si Si O Si O Si O Si O O O Si O O O Si O Hf Hf O O Hf O Hf Hf O O Hf O O Hf O O O O O Hf Hf Hf O O O O O O Hf O Hf O O O Hf O Hf O Hf Hf Hf O O Hf O O O O O O Hf O O O O O O O O Hf O O O Hf Hf O O Hf Hf O O Nb O O O O O O Sc O Sc Nb Sc O O O O O Nb Nb O O O Sc O", "tags": "011100101001001010101011100101000010110010110100011001110010010011011101122211221122222221111111222122221222111221111121211112221121122121222111111111111111111111111111", "positions_angstrom": [[5.513, 0.102, 5.385], [9.607, 0.665, 9.689], [1.878, 6.879, 10.25], [6.308, 7.102, 10.156], [1.048, 9.253, 6.148], [4.401, 6.578, 8.273], [4.345, 3.662, 9.526], [0.268, 1.223, 5.344], [5.498, 0.814, 12.36], [9.171, 1.807, 7.33], [7.974, 6.078, 5.215], [4.987, 2.317, 12.016], [6.774, 4.021, 6.194], [9.333, 6.546, 7.957], [8.05, 10.547, 11.84], [2.059, 8.61, 8.462], [8.238, 7.498, 11.82], [5.366, 3.629, 8.275], [9.499, 6.814, 9.524], [2.837, 3.448, 8.835], [5.148, 7.663, 9.197], [8.251, 4.642, 5.994], [4.366, 4.876, 10.583], [8.324, 5.052, 10.913], [3.913, 3.145, 12.836], [6.03, 10.327, 8.399], [4.247, 4.987, 6.231], [6.346, 0.059, 9.95], [10.263, 1.562, 8.482], [2.452, 8.365, 9.978], [8.074, 7.434, 7.402], [4.642, 2.486, 5.976], [9.298, 1.867, 5.71], [9.106, 3.44, 5.272], [0.126, 0.377, 12.169], [2.879, 0.58, 5.884], [6.478, 10.312, 11.545], [1.481, 5.849, 11.389], [4.71, 0.629, 7.858], [7.489, 8.835, 5.289], [2.622, 0.235, 13.075], [4.408, 0.924, 6.268], [2.899, 8.12, 14.434], [1.709, 0.374, 11.77], [7.22, 0.104, 7.345], [2.471, 6.584, 14.249], [5.75, 8.758, 8.162], [9.016, 5.047, 7.383], [2.831, 7.26, 6.328], [1.952, 1.698, 10.816], [1.851, 9.517, 10.892], [1.318, 0.357, 6.264], [1.547, 7.996, 7.054], [1.686, 3.061, 9.949], [2.513, 6.121, 12.624], [1.494, 4.303, 10.985], [7.268, 7.373, 5.969], [4.265, 6.544, 6.651], [6.062, 8.861, 12.108], [5.257, 3.793, 6.663], [1.049, 0.831, 7.801], [6.605, 7.372, 11.744], [5.643, 7.14, 6.009], [7.098, 10.354, 5.733], [4.75, 2.339, 10.415], [4.053, 8.362, 10.171], [0.276, 7.023, 7.337], [9.359, 0.799, 11.288], [6.046, 6.218, 12.678], [0.283, 2.935, 9.151], [8.124, 0.929, 5.072], [9.156, 6.454, 11.036], [9.289, 3.746, 16.522], [0.79, 2.537, 23.488], [0.79, 7.792, 23.486], [6.043, 3.69, 23.91], [0.647, 8.194, 18.192], [3.547, 10.017, 14.726], [9.544, 8.942, 23.911], [9.541, 10.377, 22.382], [0.806, 1.493, 19.808], [9.558, 10.603, 20.24], [2.535, 8.94, 23.912], [7.79, 7.793, 23.491], [7.79, 1.288, 21.902], [4.289, 1.288, 21.899], [2.54, 5.126, 22.389], [6.041, 8.941, 23.919], [9.541, 6.499, 23.86], [5.967, 5.48, 20.261], [7.765, 2.962, 18.286], [3.85, 7.676, 17.712], [4.159, 6.666, 19.76], [2.439, 9.32, 18.438], [7.716, 1.548, 19.852], [5.752, 7.88, 19.527], [7.794, 4.014, 22.095], [4.29, 6.539, 21.904], [0.793, 6.531, 21.907], [8.26, 0.585, 18.028], [0.792, 4.005, 22.097], [4.29, 7.79, 23.491], [6.037, 1.25, 23.856], [2.539, 10.375, 22.381], [6.325, 3.278, 12.371], [0.79, 9.255, 22.088], [2.543, 6.498, 23.861], [6.042, 5.13, 22.385], [9.568, 2.668, 20.008], [4.485, 1.18, 19.758], [0.753, 5.341, 18.252], [6.04, 10.378, 22.387], [9.544, 5.128, 22.388], [7.587, 6.941, 19.754], [9.417, 7.91, 19.988], [6.128, 7.131, 16.642], [1.27, 1.682, 16.368], [6.189, 10.66, 20.264], [2.538, 3.687, 23.917], [3.767, 5.67, 14.658], [4.291, 4.013, 22.1], [0.717, 2.787, 18.093], [4.176, 5.121, 18.319], [2.382, 4.071, 18.531], [9.847, 1.088, 15.913], [9.539, 1.247, 23.855], [4.291, 9.261, 22.102], [0.79, 1.281, 21.903], [2.453, 5.338, 20.228], [9.641, 5.4, 20.282], [7.789, 6.54, 21.907], [2.702, 2.541, 19.734], [9.507, 9.395, 18.599], [9.541, 3.689, 23.914], [6.038, 6.499, 23.859], [2.508, 7.893, 19.927], [7.791, 2.544, 23.484], [0.704, 6.783, 19.761], [7.789, 9.262, 22.1], [2.539, 1.245, 23.853], [4.289, 2.54, 23.485], [9.476, 4.207, 18.633], [2.488, 10.576, 20.177], [2.357, 10.422, 16.242], [4.88, 2.527, 16.211], [5.61, 4.26, 16.356], [1.112, 6.096, 14.915], [7.82, 5.48, 18.446], [6.015, 2.699, 20.133], [10.491, 6.212, 11.908], [4.337, 10.078, 18.445], [10.454, 4.493, 15.021], [4.28, 1.425, 14.891], [6.116, 4.134, 18.689], [5.723, 8.695, 17.526], [4.585, 6.019, 16.434], [3.015, 2.999, 16.826], [6.84, 1.895, 15.665], [5.215, 9.541, 15.948], [1.04, 2.942, 14.927], [0.773, 10.722, 18.23], [8.101, 3.795, 12.248], [8.382, 1.968, 16.616], [5.154, 2.033, 17.969], [8.86, 4.354, 13.763], [7.689, 8.544, 18.176], [4.423, 5.049, 12.575], [9.09, 2.384, 11.609]]}, "run_times": ["melt and quench of 2 cells with the learned potential PET-MAD, 64 runs (168 atoms): 2,104 to 5,550 s each on 4 vCPUs (AMD EPYC, Intel Xeon).", "r²SCAN relaxation, 128 runs (168 atoms): 101 to 1,248 s each on 16 vCPUs (AMD EPYC, Intel Xeon).", "HSE06 single point, 4 runs (168 atoms): 422 to 907 s each on 16 vCPUs (AMD EPYC, Intel Xeon)."]}